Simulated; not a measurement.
{"film": "amorphous In–Ga oxide (In:Ga = 1:1)", "defect": "an oxygen vacancy", "method": "Plane-wave PAW DFT in VASP 6.6.1, with the potentials In_d, Ga_d_GW, Zn, O and H, at 450 eV, in a periodic amorphous cell of about 72 metal atoms, made self-consistent at the one k-point (¼, ¼, ¼). Each run begins with a rough one in PBEsol, which in a charged cell gives a BRMIX warning, as it starts from neutral atoms. Every run is a single point at a structure that r²SCAN relaxed in our DFT code, in a cell that a learned potential had quenched. A defect's structure is a minimum from a search about one site. It needn't be the lowest there, nor its charge the stable one. The cell has one defect for about 100 O, and a uniform background cancels any charge. Its O are matched to the perfect film's by the least movement, which also names any vacant site, and a distance from the defect is from the nearest of that site and its H. r²SCAN and LAK are meta-GGAs, and HSE06 is a screened hybrid. A shift is a core electron's binding energy, as XPS sees it, less its element's mean in the perfect cell. An initial-state shift has no hole, and is that of the depth of r²SCAN's 1s level, for the metals too. A shift with the hole comes from the cost in total energy of taking an electron from one atom's O 1s, In 3d, Ga 2p or Zn 2p shell and out of the cell, while the valence electrons relax, without spin, and the atoms and the other core electrons are held. That cost less the 1s level's depth is set against its mean over eight O, or two atoms of that metal, drawn at random from the perfect cell, and the difference is added to the initial-state shift. A defect's cell is aligned with the perfect one on the levels of the half of the atoms that lie furthest from the defect. The atoms described are any hydroxyl's O, the nearest metal to any H on metal and, where electrons are trapped, the nearby metal or pair of metals whose spheres gain most s electrons in r²SCAN. Beside an H, those must also match the metals that hold the electrons in our DFT code. If that leaves no O or no metal, the most changed one is added, which is that within 4 Å whose 1s level the defect moves most, up or down. In, Ga and Zn count as bonded to O within 2.65, 2.35 and 2.5 Å, and to H within 2.45, 2.2 and 2.25, and H to O within 1.3.", "film's_making": "The film is modelled by 8 cubic, periodic and stoichiometric cells of 180 atoms, with no surface and no hydrogen of their own. A learned potential cooled each from a melt, at 10 K/ps from 1,900 to 700 K, at no pressure. r²SCAN relaxed the cells to zero pressure, though a cube keeps a shear stress of about 1 GPa, and aged them: it put a vacancy (neutral, and +2) or a proton at each O, or a hydride beside each metal atom, relaxed, undid that and relaxed again, and kept any form that was over 0.04 eV lower with no O–O or metal–metal bond. A wider search can still find lower ones. A sputtered or ALD film isn't made so, and its structure may differ.", "known_errors": "An initial-state shift can have the wrong sign beside a defect: in our first 450 or so defects, r²SCAN's hole added 0.4 to 1.0 eV at a hydroxyl, and took 0.3 to 1.0 eV from a metal with trapped electrons, 0.2 ± 0.1 from a hydride's metal and 0.1 ± 0.2 from an O beside a vacancy. Beside a charged defect that was alone, with no free carriers, the shifts would be roughly 0.2 eV higher for each positive charge and lower for each negative one, which can be 100% of them, and that isn't added. The few drawn atoms leave the zero of the shifts with a hole unsure by about 0.04 eV, or 8% of a shift of 0.5 eV. In five defects' cells, a cutoff of 600 eV or four k-points moved r²SCAN's shifts by at most 0.01 eV, or 2% of their mean size. Between gases, such shifts were within about 5% of those of PySCF with all electrons, though each metal had only two or three gases. No larger cell was tried, and no second code has repeated a film.", "lab_check": "Against hydroxyls' measured O 1s shifts in eight crystalline hydroxides and oxyhydroxides, r²SCAN's were 14% (0.16 eV) off on average, mostly too small, which passes our bar of 25%. LAK's and HSE06's were 12% off. In amorphous InGaZnO₄, ZnGa₂O₄ and ZnAl₂O₄, seven separations of O 1s from a metal's line, less the same in that metal's own oxide, were 92% (0.23 eV) off in r²SCAN, which misses that bar, though the sources themselves scatter by 0.1 to 0.3 eV. The shifts of metal–metal bonds in GaSe and InSe had the right sign and were 33% too small, but are too few for a test. No shift at a vacancy or a hydride was checked.", "series": "XPS shifts: oxygen vacancies in amorphous In–Ga oxide (In:Ga = 1:1)", "cell": {"name": "cell 6, site 109", "atoms_with_no_defect": "In36 Ga36 O108", "side_Å": 13.23, "film's_density_g/cm³": 6.02}, "charge": "0", "metals_about_the_vacant_site_in_the_perfect_film": "InGa2", "atoms_within_4_Å_of_the_defect_or_described_below,_by_their_numbers_in_this_cell,_xyz_in_Å": "the vacant site: 0.00 0.00 0.00; Ga 48: 1.27 -0.20 0.69; Ga 63: -0.97 0.98 0.98; O 128: 1.71 -0.62 -1.11; In 12: -0.09 -0.87 -2.17; O 120: -0.21 1.35 -2.11; O 173: -2.15 -0.48 1.50; O 75: 1.64 -1.85 1.56; O 74: -2.37 1.84 -0.14; O 162: -0.08 3.10 0.33; O 89: -1.61 -2.43 -1.27; O 93: 3.22 0.13 1.02; O 169: -1.25 1.75 2.67; O 83: 1.36 0.05 3.18; In 4: -2.92 -1.92 0.33; In 31: 0.87 3.08 -1.60; O 166: -1.70 -0.30 -3.41; Ga 64: -1.77 3.54 -0.39; Ga 56: -1.53 1.58 -3.33", "atoms": [{"line": "O 1s of atom 128", "is": "the most changed O within 4 Å", "neighbours_(and_how_many_O_each_metal_has)": "Ga at 1.90 Å (3 O), In at 2.10 Å (6 O), In at 2.17 Å (6 O)", "from_the_defect_Å": 2.13, "in_the_perfect_film": "Ga at 1.88 Å (4 O), Ga at 2.00 Å (6 O), In at 2.27 Å (6 O), In at 2.43 Å (6 O)", "moved_from_there_Å": 0.69, "initial-state_shift_in_r²SCAN_eV": -0.42, "of_which_the_change_from_the_perfect_film_eV": -0.32, "shift_with_the_hole_eV": {"r²SCAN": -0.75, "LAK": -0.8, "HSE06": -0.79}}, {"line": "Ga 2p of atom 63", "is": "a metal with a share of the trapped electrons", "neighbours": "O at 1.88, 1.95 and 1.99 Å; nearest metal Ga at 2.55 Å", "from_the_defect_Å": 1.69, "in_the_perfect_film": "O at 1.85, 1.85, 1.89 and 1.90 Å; nearest metal Ga at 3.00 Å", "moved_from_there_Å": 0.3, "s_electrons_gained_in_r²SCAN": 0.1, "initial-state_shift_in_r²SCAN_eV": -0.02, "of_which_the_change_from_the_perfect_film_eV": -0.04, "shift_with_the_hole_eV": {"r²SCAN": -0.46, "LAK": -0.51, "HSE06": -0.5}}, {"line": "Ga 2p of atom 48", "is": "a metal with a share of the trapped electrons", "neighbours": "O at 1.90, 1.90 and 2.00 Å; nearest metal Ga at 2.55 Å", "from_the_defect_Å": 1.46, "in_the_perfect_film": "O at 1.83, 1.83, 1.85 and 1.88 Å; nearest metal Ga at 2.75 Å", "moved_from_there_Å": 0.63, "s_electrons_gained_in_r²SCAN": 0.08, "initial-state_shift_in_r²SCAN_eV": -0.15, "of_which_the_change_from_the_perfect_film_eV": 0.0, "shift_with_the_hole_eV": {"r²SCAN": -0.6, "LAK": -0.66, "HSE06": -0.64}}], "other_atoms_within_4_Å": {"columns": "the atom (and its neighbours), its distance from the defect in Å, its initial-state shift in r²SCAN, and the change in that from the perfect film, in eV", "rows": ["In 12 (6 O) 2.34 0.01 -0.04", "O 120 (In2Ga) 2.51 -0.37 0.16", "O 173 (In2Ga) 2.66 -0.37 -0.11", "O 75 (InGa2) 2.92 -0.64 -0.16", "O 74 (InGa2) 3.01 0.06 -0.23", "O 162 (In2Ga) 3.12 0.36 0.07", "O 89 (In4, was In3) 3.18 -0.12 0.30", "O 93 (InGa3, was Ga3) 3.38 -0.02 0.17", "O 169 (InGa2) 3.43 -0.62 -0.19", "O 83 (Ga3) 3.45 -0.48 0.01", "In 4 (4 O) 3.51 0.12 0.05", "In 31 (5 O) 3.58 0.17 0.20", "O 166 (InGa2) 3.82 -0.04 -0.08", "Ga 64 (4 O) 3.98 0.34 -0.02", "Ga 56 (4 O) 3.98 0.20 0.06"]}, "initial-state_shifts_in_r²SCAN_of_the_cell's_107_O": {"mean_change_from_the_perfect_film_of_the_11_within_4_Å_eV": -0.03, "greatest_eV": {"here": 1.23, "at_the_same_sites_in_the_perfect_film": 1.15}, "number_over_+0.8_eV": {"here": 1, "at_the_same_sites_in_the_perfect_film": 1}}, "mean_seconds_for_one_hole_on_16_vCPUs,_with_the_last_two_starting_from_r²SCAN's_orbitals": {"the start in PBEsol": 260, "r²SCAN": 423, "LAK": 550, "HSE06": 2651}, "run_times": ["r²SCAN ground state, with core levels and field gradients, in VASP, 2 runs (179 to 180 atoms): 664 to 756 s each on 16 vCPUs (AMD EPYC).", "single points with a core hole in r²SCAN, then LAK, then HSE06, in VASP, 3 runs (179 atoms): 2,729 to 5,164 s each on 16 vCPUs (AMD EPYC, Intel Xeon).", "LAK ground state, with core levels and field gradients, in VASP (179 atoms): 1,469 s on 16 vCPUs (AMD EPYC).", "HSE06 ground state, with core levels and field gradients, in VASP (179 atoms): 3,522 s on 16 vCPUs (AMD EPYC)."]}